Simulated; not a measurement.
{"step": "Co(tmeda)Cl2* → Co(CH3N(CH2)CH2CH2N(CH3)CH3)Cl2* + H*", "covered_by": "Co*, 9 in the cell, or 6.1 a nm²", "abbreviations": {"tmeda": "tetramethylethylenediamine, C6H16N2"}, "face": "CoSi₂(111)", "about": "Part of a network of reactions for the thermal atomic layer deposition of CoSi2 on itself. The slab was cut from the crystal at rev-vdW-DF2's lattice (a = 5.349 Å), and is 10.7 Å thick, with its lowest 50% of atoms held and Si outermost. In rev-vdW-DF2 it had the lowest surface energy of 18 endings of 9 low-index faces that aren't polar, each in its smallest cell, at chemical potentials midway between those of the film's equilibria with its two neighbouring solids. In rev-vdW-DF2's tests of this slab with Cl, CO and an adatom, a finer k-mesh than the energies' moved an energy of adsorption by up to 0.02 eV (1.6%), a wider cell (where the site was the same) by 0.01 eV (1.2%), and more held layers by 0.09 eV (7.5%), where the percentages are of those energies' mean size.", "method": "Plane-wave PAW DFT in our DFT code. rev-vdW-DF2 made the structures and vibrations, from starts that learned potentials proposed, and r²SCAN+rVV10, optB88-vdW and RPBE are single points on those structures. optB88-vdW is close kin to rev-vdW-DF2, so their agreement shows little. RPBE has no dispersion, so it binds large fragments too weakly, to the slab and to each other. A star marks what is adsorbed. Energies are electronic, with no zero-point energy unless they say so. PET-MAD ran with D3 dispersion. The slab is Co48Si96, with its lowest 72 atoms held, in a cell of 1.49 nm² by 30 Å, with a dipole correction. Its k-mesh is 2×2 shifted for structures and 3×3 shifted for energies, which are extrapolated from a Gaussian smearing of 0.2 eV. Each energy had a search for lower electronic states. rev-vdW-DF2's also tested for a magnet, and the other methods have spin only where it found one. But r²SCAN+rVV10, which favours magnets, was tried with spin on this layer in any case. In a bond or a structure the slab's atoms are marked (s) and the layer's (l), and z is from the slab's highest atom under the layer alone. Atoms count as bonded within 1.22 times the sum of their covalent radii plus 0.1 Å, and hollows of different stacking aren't told apart. Wavenumbers are with the slab held still, so by the reduced mass the stretch of a bond to one of its atoms is too low, by up to about half where that atom is much the lighter. The layer is held still too, so the stretch of a heavy atom's bond to one of its light atoms can be several times too low. The layer serves as the surface. Its atoms stay near their places in the lowest arrangement found in which all touch the slab, and none of the slab's moves by over about 1.8 Å. Each energy is taken against that layer alone. Whatever the equation names is added to the whole layer. Whether such a layer would form, or last at a process's temperature, isn't tested here. Each reactant and product is at its lowest found, in a cell of its own with the whole layer.", "the_layer_alone_in_rev-vdW-DF2": {"copies_by_their_bonds": {"Co to 3 Co and 4 Si": 9}}, "search": "The learned potential PET-MAD began 18 scans and 40 guesses with the bonds half made, and refined the lowest. DFT tried 2 of its lowest paths, and a lower one may exist. Moves between sites are taken to be faster than the step.", "known_errors": ["Against 15 barriers of small molecules on Ru, Rh, Ir and NiAl, derived from measurements (three are those of functionals that match molecular beams, one of them RPBE), the mean absolute error was 0.41 eV (46% of the mean size) in rev-vdW-DF2, 0.50 (55%) in r²SCAN+rVV10, 0.35 (39%) in optB88-vdW and 0.16 (18%) in RPBE. On average rev-vdW-DF2 put the 7 from the gas 0.56 eV (77%) too low, the 5 splittings on the surface 0.29 eV (31%) too low and the 3 recombinations 0.28 eV (22%) too high. In rev-vdW-DF2, 29 differences between them of over 0.2 eV (0.87 on average) were 58% off, and 86% had the right sign. So rev-vdW-DF2 missed our pass mark (0.2 eV and 25%, with differences under 50% off and 85% right in sign). RPBE met it. Trends between faces are barely tested. No measured case had a halogen, a precursor or a large ligand, or was on Mo or a silicide.", "In all 26 whole reactions that were checked against tabulated enthalpies (of metal halides, carbonyls and RuO₄), all four methods put the way from the gaseous precursor to the film too far uphill, by a mean 1.6 to 1.9 eV a molecule (47% to 57% of the mean size). Their spread doesn't show this error, and how it's shared among the steps is unknown.", "That check is of clean faces. Among spectators only two values were checked, water's binding among O on Ru and CO's barrier to burning among O on Rh (with 0.44 of a layer, against the measured 0.5), and the mean absolute error was 0.18 eV (20% of the mean size) in rev-vdW-DF2, 0.33 (37%) in r²SCAN+rVV10, 0.18 (21%) in optB88-vdW and 0.27 (30%) in RPBE. These are too few for a pass.", "A lower arrangement may exist. A fragment that is no step's reactant has seldom had such a start.", "Of 161 random states and tops on covered faces, a search twice as long from another seed found one lower by over 0.1 eV for 29 (18%), by 1.12 eV at most, and only a higher one for 25. It found one for 1 of the 2 that had none.", "In 14 random cases with no spin in the narrower cells, VASP's r²SCAN+rVV10 gave the saddles' heights over their two ends within 0.008 eV of this program's on average (1.0% of their mean size), and 0.04 eV at worst."], "outcome": "The top is a saddle that was converged on DFT's forces, with a negative curvature along its mode. DFT relaxations from its two sides gave the structures before and after it. Those could stop at 0.05 eV/Å, so either may be a shelf and no true minimum.", "top_above_the_reactants_eV": {"covered": {"rev-vdW-DF2": 0.86, "r²SCAN+rVV10": 1.26, "optB88-vdW": 1.0, "RPBE": 1.41, "range": "0.55 eV, 49% of their mean size (0.40 eV without RPBE)"}}, "top_above_the_free_molecule_eV": {"covered": {"rev-vdW-DF2": -1.73, "r²SCAN+rVV10": -1.28, "optB88-vdW": -1.63, "RPBE": 0.95, "range": "2.68 eV, 192% of their mean size (0.45 eV without RPBE)", "signs": "differ, but only by RPBE's"}, "clean": {"rev-vdW-DF2": -1.09, "r²SCAN+rVV10": -1.1, "optB88-vdW": -1.04, "RPBE": 0.78}}, "rise_of_the_top_from_the_clean_face_eV": {"rev-vdW-DF2": -0.64, "r²SCAN+rVV10": -0.19, "optB88-vdW": -0.58, "RPBE": 0.17, "range": "0.81 eV, 205% of their mean size (0.45 eV without RPBE)", "signs": "differ, but only by RPBE's"}, "rates": {"about": "By transition-state theory, at kT/h over the highest in free energy of the top and the two sides, with no tunnelling, diffusion or count of equivalent paths. Where two fragments meet, a constant is per site, and is to be multiplied by both coverages. The adsorbate's atoms vibrate harmonically on a rigid slab, with imaginary modes and those under 50 cm⁻¹ raised to that, which understates the entropy of what is loosely bound. They leave out the layer's own vibrations and the entropy of its arrangements. The products apart have no energy here, so no rise to them is counted.", "°C": [200, 300, 400], "forward": {"rev-vdW-DF2_zero_point_change_to_the_top_eV": -0.09, "rev-vdW-DF2_prefactor_over_the_top_at_300_°C_per_s": "2.0e+11", "log10_rate_constant_per_s": {"rev-vdW-DF2": [3.2, 4.6, 5.6], "r²SCAN+rVV10": [-1.1, 1.0, 2.6], "optB88-vdW": [1.6, 3.3, 4.5], "RPBE": [-2.7, -0.3, 1.5], "range": [5.9, 4.9, 4.1], "range_without_RPBE": [4.3, 3.6, 3.0]}}, "from_the_gas": {"about": "Of an ideal gas that is trapped at every collision, and then either leaves or takes this step, on 15 sites a nm².", "collisions_per_site_and_s_at_10_Pa": [5100.0, 4700.0, 4300.0], "log10_chance_per_collision": {"rev-vdW-DF2": [0.0, 0.0, 0.0], "r²SCAN+rVV10": [0.0, 0.0, 0.0], "optB88-vdW": [0.0, 0.0, 0.0], "RPBE": [-17.9, -16.2, -14.9], "range": [17.9, 16.2, 14.9], "range_without_RPBE": [0.0, 0.0, 0.0]}}}, "in_rev-vdW-DF2": {"apart": {"Co(tmeda)Cl2*": "Co to 2 Co and 1 Si; Cl to 2 Co and 1 Si; Cl to 1 Co"}, "along_the_path": {"before": {"eV_against_the_top_on_the_structures_mesh": -0.51, "parting_C2–H3_Å": 1.1, "bonded": "Co to 2 Co and 1 Si; Cl to 1 Co (×2)"}, "top": {"eV_against_the_top_on_the_structures_mesh": 0.0, "parting_C2–H3_Å": 1.55, "bonded": "Co to 2 Co and 1 Si; C to 1 Co; H to 1 Co; Cl to 1 Co (×2)"}, "after": {"eV_against_the_top_on_the_structures_mesh": -0.17, "parting_C2–H3_Å": 2.12, "bonded": "Co to 2 Co and 1 Si; C to 1 Co; H to 1 Co and 1 Si; Cl to 1 Co (×2)"}}, "at_the_top": {"bonds_to_the_slab_Å": {"Co1–Si(s)": [2.58], "Co1–Co(l)": [2.6, 2.63], "C2–Co(l)": [2.09], "H3–Co(l)": [1.5], "Cl26–Co(l)": [2.23], "Cl27–Co(l)": [2.19]}, "own_bonds_Å": {"Co1–N6": 2.1, "C2–N6": 1.48, "N6–C7": 1.49, "N6–C11": 1.5, "C11–C14": 1.51, "Co1–N17": 2.06, "C14–N17": 1.48, "N17–C18": 1.49, "N17–C22": 1.48, "Co1–Cl26": 2.3, "Co1–Cl27": 2.33}, "bader_charge_e": -0.37, "bader_charges_e": {"Co1": 0.66, "C2": 0.13, "N6": -0.92, "C7": 0.29, "C11": 0.29, "C14": 0.29, "N17": -0.92, "C18": 0.29, "C22": 0.28, "Cl26": -0.52, "Cl27": -0.51}, "work_function_eV": {"the_layer_alone": 4.77, "with_it": 3.59}, "wavenumbers_cm-1": "728i 57 70 75 101 115 126 149 165 180 197 201 210 234 240 245 259 268 283 299 305 317 338 389 431 440 472 484 535 590 651 760 783 845 915 943 968 995 998 1042 1065 1080 1108 1116 1150 1173 1193 1223 1225 1259 1271 1340 1368 1380 1390 1405 1408 1414 1422 1430 1434 1438 1446 1448 1468 1957 2856 2893 2904 2916 2917 2933 2969 2994 3000 3004 3012 3040 3043 3066 3078", "structure_Å": "Co1 0.00 0.00 2.24; C2 0.80 2.56 2.32; H3 -0.46 2.88 1.48; H4 0.76 3.64 2.60; H5 1.86 2.31 2.18; N6 0.27 1.72 3.41; C7 1.22 1.73 4.55; H8 2.20 1.40 4.21; H9 0.87 1.04 5.33; H10 1.29 2.75 4.96; C11 -1.05 2.22 3.89; H12 -1.12 3.32 3.74; H13 -1.10 2.05 4.98; C14 -2.19 1.51 3.20; H15 -2.34 1.88 2.17; H16 -3.13 1.66 3.76; N17 -1.87 0.07 3.10; C18 -1.75 -0.53 4.46; H19 -0.83 -0.20 4.96; H20 -1.72 -1.62 4.37; H21 -2.63 -0.23 5.07; C22 -3.00 -0.61 2.44; H23 -2.73 -1.66 2.24; H24 -3.90 -0.57 3.08; H25 -3.23 -0.11 1.49; Cl26 0.10 -2.27 2.57; Cl27 2.32 -0.15 2.28; Si(s) -1.05 0.06 -0.12; Co(l) 0.03 -1.83 0.39; Co(l) 0.09 1.94 0.46; Co(l) 3.25 0.02 0.30"}}, "notes": ["The two faces' tops are bound in unlike ways, so their difference includes a change of path."], "doubts": ["Some of these results are doubtful; see the notes after them."], "notes_on_the_results": {"doubts": ["In rev-vdW-DF2 1 of 4 starts of Co(tmeda)Cl2* didn't stay as they were. The lowest of those became Co(tmeda)* + 2 Cl*, 0.61 eV below the given state, which may be short-lived.", "The top has a moment in r²SCAN+rVV10 that differs from rev-vdW-DF2's by over 2 μB, so that energy may include the slab's own magnetism.", "The layer alone has a moment in r²SCAN+rVV10 that differs from rev-vdW-DF2's by over 2 μB, so that energy may include the slab's own magnetism."]}, "run_times": ["a search for a fragment's layers with the learned potential PET-MAD (179 atoms): 6,278 s on 16 vCPUs (AMD EPYC).", "anneals by molecular dynamics, and relaxations with a learned potential, and not DFT (153 atoms): 101 s on one shared H100.", "relaxations with a learned potential, and not DFT (153 atoms): 1 s on one shared H100.", "rev-vdW-DF2 relaxation of a slab in our DFT code, 4 runs (153 atoms): 255 to 503 s each on 16 vCPUs (AMD EPYC, Intel Xeon).", "rev-vdW-DF2 single point on a slab in our DFT code, with a search for lower electronic states, 3 runs (153 atoms): 82 to 1,539 s each on 16 vCPUs (AMD EPYC, Intel Xeon).", "a search for a fragment's poses with the learned potential PET-MAD (180 atoms): 2,507 s on 16 vCPUs (Intel Xeon).", "a search for a step's saddles with the learned potential PET-MAD (180 atoms): 3,257 s on 16 vCPUs (Intel Xeon).", "rev-vdW-DF2 search for a saddle and its ends in our DFT code, with the learned potential PET-MAD choosing the steps (180 atoms): 2,664 s on 16 vCPUs (Intel Xeon).", "r²SCAN+rVV10 single point on a slab in our DFT code, with a search for lower electronic states, 2 runs (153 to 180 atoms): 297 to 322 s each on 16 vCPUs (AMD EPYC).", "optB88-vdW single point on a slab in our DFT code, with a search for lower electronic states, 2 runs (153 to 180 atoms): 111 to 361 s each on 16 vCPUs (AMD EPYC, Intel Xeon).", "RPBE single point on a slab in our DFT code, with a search for lower electronic states, 2 runs (153 to 180 atoms): 192 to 279 s each on 16 vCPUs (Intel Xeon).", "r²SCAN+rVV10 single point on a slab in our DFT code, with a search for lower electronic states, 2 runs (153 to 180 atoms): 686 to 1,769 s each on 32 vCPUs (AMD EPYC).", "a run of our DFT code that needed more memory (180 atoms): 1,002 s on 16 vCPUs (AMD EPYC).", "rev-vdW-DF2 single point on a slab in our DFT code, with a search for lower electronic states (180 atoms): 618 s on 32 vCPUs (AMD EPYC).", "rev-vdW-DF2 force constants of an adsorbate by finite differences in our DFT code, 5 runs (180 atoms): 957 to 3,700 s each on 16 vCPUs (AMD EPYC, Intel Xeon)."]}